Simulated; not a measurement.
{"formula": "UV2O8", "space_group": "Pnma", "property": "spin–orbit splittings at the band edges", "method": {"name": "r²SCAN with spin–orbit coupling", "program": "dft", "known_error": "In our tests on 11 semiconductors with no atom heavier than tellurium, r²SCAN's split-off energies were typically 5% under the measured ones (in Carrier and Wei, arXiv:cond-mat/0403409), while its gaps are usually too narrow, and its spin splittings have had only one test against measurement (Sakano et al., arXiv:1205.3005)."}, "notes": ["The bands, and so the gap, were made self-consistent with spin–orbit coupling, with no atom moved.", "The crystal has an inversion, which with time reversal keeps every level twofold, so no band's spins are split.", "Coordinates of k are in the reciprocal axes of the conventional cell.", "The remaining notes are on the crystal's structure and ground state.", "Where empty 5f levels set the gap, that in r²SCAN can be far narrower than a hybrid functional's, and we haven't tested it against measurement.", "With spin–orbit coupling a gap in r²SCAN is usually too narrow, so it needn't be nearer the real one than the gap without."], "caution": "The crystal's structure or ground state is in some doubt; see the notes after the results.", "structure": {"cell": {"a": 5.759, "b": 11.948, "c": 10.718}, "sites": [["U", "4c", 0.0664, 0.25, 0.1018], ["V", "8d", 0.17, 0.5717, 0.1683], ["O", "4c", 0.2993, 0.25, 0.9953], ["O", "4c", 0.3308, 0.25, 0.2849], ["O", "8d", 0.065, 0.1144, 0.7376], ["O", "8d", 0.1419, 0.6309, 0.0293], ["O", "8d", 0.1661, 0.0659, 0.1556]], "relaxed_in": "r²SCAN", "starting_structure": "a calculated one from the Materials Project"}, "values": {"r²SCAN_gap_without_the_coupling_eV": 2.55, "r²SCAN_gap_with_the_coupling_eV": 2.3, "valence_top_at": "near k = (0, 0.5, 0.42)", "conduction_bottom_at": "near k = (0.17, 0, 0)", "valence_spin_splitting_meV": 0, "valence_spin_splitting_coefficient_α_eV_Å": 0, "conduction_spin_splitting_meV": 0, "conduction_spin_splitting_coefficient_α_eV_Å": 0}, "ground_state": {"method": "r²SCAN", "program": "dft", "energy_above_hull_meV_per_atom": 0, "magnetic_order": "none"}, "notes_on_the_results": {"notes": ["Without the coupling, neither edge is a threefold level that lies clear of the other bands, so no split-off energy is given.", "The remaining notes are on the crystal's structure and ground state.", "Learned potentials relaxed some other structures of this formula and put them higher, and DFT didn't calculate them, so one may still be lower.", "The ground state's band edges weren't searched for again with spin–orbit coupling, so its gap with that may be too wide."]}, "run_times": {"this_property": ["r²SCAN+SOC single point with band energies (44 atoms, 16 k-points, with a search for the band edges over many further k-points): 51 s on 16 vCPUs (AMD EPYC)."]}}